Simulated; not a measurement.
{"formula": "GdRu2", "space_group": "P6_3/mmc", "property": "relaxed structure and ground state", "method": {"name": "HSEsol", "program": "dft", "in_general": "The crystal is relaxed with density functional theory in a plane-wave PAW code, using HSEsol, a hybrid of PBEsol with a quarter of exact exchange at short range, with spin. DFT starts from a learned potential's guess (PET-MAD or PET-OMat) where that lies near the starting structure, and from the starting structure too where the guess goes far. A few collinear magnetic orders are tried wherever a moment survives, and the relaxation keeps the starting symmetry unless such an order lowers it. All this is at 0 K, for perfectly ordered crystals, without zero-point energy, spin–orbit coupling, a Hubbard U or long-range dispersion forces. Here r²SCAN relaxes each crystal first and searches its magnetic orders. HSEsol then relaxes it again on a coarser k-mesh, and its energy is corrected to the usual mesh by the change that r²SCAN shows between the two. In HSE06, where we tested it, that leaves an error of about 2 meV per atom in an insulator, and up to 20 in a metal. Where both functionals give a crystal no moments and a gap of over 0.15 eV, and r²SCAN shows that the coarser mesh displaces its structure, that is corrected in the same way.", "caveats": ["In a magnetic alloy or element, HSEsol has several states of the d orbitals, and one of lower symmetry may lie below this one. In our tests in HSE06 one did in four of eight such metals, by 0.04 to 0.21 eV per atom.", "HSEsol keeps HSE06's screening length, which HSE06's authors chose partly by its agreement with 13 solids' measured band gaps."]}, "notes": ["In a magnetic alloy or element, HSEsol has several states of the d orbitals, and one of lower symmetry may lie below this one. In our tests in HSE06 one did in four of eight such metals, by 0.04 to 0.21 eV per atom.", "HSEsol began from r²SCAN's result, and ran on a coarser k-mesh. Its energy is corrected to the usual mesh by the change that r²SCAN shows between the two, which in a metal leaves it uncertain by 5 to 20 meV per atom."], "structure": {"cell": {"a": 5.176, "c": 8.96}, "sites": [["Gd", "4f", "1/3", "2/3", 0.067], ["Ru", "2a", 0, 0, 0], ["Ru", "6h", 0.8305, 0.661, 0.25]], "relaxed_in": "HSEsol", "starting_structure": "a calculated one from the Open Quantum Materials Database", "before_relaxation": {"space_group": "P6_3/mmc", "cell": {"a": 5.271, "c": 8.945}, "sites": [["Gd", "4f", "1/3", "2/3", 0.0667], ["Ru", "2a", 0, 0, 0], ["Ru", "6h", 0.8298, 0.6596, 0.25]]}}, "values": {"volume_Å3_per_atom": 17.33, "density_g_per_cm3": 11.48, "formation_energy_eV_per_atom": -0.245, "band_gap_eV": 0.0, "magnetic_order": "ferrimagnetic", "net_spin_moment_μB_per_formula_unit": 6.16, "largest_atomic_spin_moment_μB": 7.18}, "notes_on_the_results": {"notes": ["Relaxed GdRu₂: space group P6_3/mmc, 12 atoms in the primitive cell, 17.33 Å³ per atom, 11.48 g/cm³", "Neighbours: Gd has 12 Ru (3 at 3.05, 6 at 3.06 and 3 at 3.20 Å) and 4 Gd (3 at 3.22 and 1 at 3.28 Å). Ru1 has 6 Ru at 2.71 Å and 6 Gd at 3.05 Å [icosahedron]. Ru2 has 6 Ru (2 at 2.54, 2 at 2.63 and 2 at 2.71 Å) and 6 Gd (4 at 3.06 and 2 at 3.20 Å) [icosahedron].", "Formation energy: −0.245 eV per atom, from ferromagnetic hcp Gd (space group P6_3/mmc) and hcp Ru (space group P6_3/mmc).", "Magnetism: ferrimagnetic, with a net moment of 6.16 μB per formula unit (μ₀M = 1.381 T). Spins are parallel out to 2.63 Å, and opposed in all of the Gd–Ru2 pairs at 3.06 Å and in all at 3.20 Å. That leaves out the Ru atoms with smaller moments. The moments within atomic spheres, whose radii are about 0.4 of each atom's shortest bond and so grow with it, are Gd 7.18, Ru1 −0.31, Ru2 −0.73 μB. This order is the lowest that a search in r²SCAN found from 47 collinear starts.", "r²SCAN had relaxed the crystal to 17.90 Å³ per atom.", "Band gap (HSEsol): none, so it is a metal."]}, "run_times": {"this_calculation": ["r²SCAN single point, 14 runs (12 atoms, spin-polarised): from 40 s to 3.8 min (both of those: 196 k-points, light settings) on 4 vCPUs (AMD EPYC), summing to 31 min.", "r²SCAN single point, 12 runs (12 atoms, 196 k-points, spin-polarised, light settings): 31 s to 1.8 min each on 16 vCPUs (AMD EPYC), summing to 13 min.", "r²SCAN relaxation, 2 runs (12 atoms, 245 k-points, spin-polarised, 5 steps): 17 to 34 s each on 16 vCPUs (AMD EPYC).", "r²SCAN single point, 14 runs (12 atoms, spin-polarised): from 10 s (75 k-points) to 76 s (196 k-points, light settings) on 4 vCPUs (AMD EPYC), summing to 9.6 min.", "r²SCAN single point, 12 runs (12 atoms, spin-polarised): from 19 s to 51 s (both of those: 196 k-points, light settings) on 16 vCPUs, summing to 6.5 min.", "HSEsol single point, 2 runs (12 atoms, 75 k-points, spin-polarised): 1.7 min each on 16 vCPUs (AMD EPYC).", "PBEsol+U single point, 2 runs (12 atoms, 18 k-points, spin-polarised): 7 to 9 s each on 4 vCPUs (AMD EPYC).", "PBEsol+U search for the lowest filling of the orbitals (12 atoms, 18 k-points, spin-polarised, light settings): 26 s on 4 vCPUs (AMD EPYC).", "HSEsol relaxation (12 atoms, 75 k-points, spin-polarised, 6 steps): 8.9 min on 16 vCPUs (AMD EPYC).", "Together these used 11 vCPU-hours."]}}